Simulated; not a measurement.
{"material": "amorphous Zn₆₁Sn₃₉ oxide", "nominal_atomic_percent": {"O": 58.16, "Sn": 16.32, "Zn": 25.52}, "how_its_cells_were_made": "The learned potential PET-MAD-S 1.6 cooled 6 melts of about 98 atoms (starting temperature 3100 to 3700 K) at 68 to 81 K/ps, with its pressure corrected to DFT's, to 45% of their starting temperature, and then to 300 K in a few ps. VASP, in r²SCAN+rVV10 without spin, then relaxed each glass's atoms and volume at 0 K. Springs kept the hot anions from pairing. So fast a quench leaves more disorder than a real glass has, and the composition may really crystallise or unmix.", "cell": "Number 3 of 6. One cell's values scatter about the glass's.", "atoms_in_the_cell": {"O": 57, "Sn": 16, "Zn": 25}, "structure": {"method": "A learned potential's quench, last relaxed in r²SCAN+rVV10 by our DFT code.", "cubic_cell_side_angstrom": 10.758, "positions_angstrom": {"O": [[8.68, 9.14, 4.6], [1.1, 6.86, 5.12], [8.9, 6.7, 8.84], [1.55, 3.05, 1.17], [7.48, 4.81, 6.96], [1.19, 7.82, 0.44], [4.29, 0.9, 4.04], [1.55, 5.6, 2.12], [4.95, 2.7, 1.46], [6.52, 4.34, 10.44], [1.84, 2.18, 4.3], [7.35, 8.24, 7.17], [8.3, 3.11, 4.93], [0.89, 6.91, 8.1], [1.34, 4.16, 8.87], [7.1, 1.03, 3.28], [5.19, 8.95, 5.57], [1.93, 9.4, 8.12], [10.64, 4.83, 6.64], [3.16, 7.38, 6.78], [4.95, 9.89, 1.75], [8.65, 3.11, 1.54], [6.6, 4.68, 3.08], [4.15, 3.68, 9.49], [3.44, 4.16, 3.7], [10.62, 4.15, 3.99], [1.84, 1.38, 9.19], [6.69, 0.81, 0.35], [3.5, 1.47, 7.07], [1.32, 10.71, 1.78], [5.55, 6.85, 8.81], [4.27, 0.87, 10.19], [6.8, 8.25, 3.14], [8.59, 6.41, 1.33], [9.34, 3.42, 8.86], [5.56, 3.15, 5.38], [9.76, 9.0, 10.26], [10.6, 7.87, 2.69], [10.55, 5.07, 10.61], [6.41, 2.01, 8.52], [10.32, 9.21, 6.74], [4.96, 6.17, 1.28], [8.38, 6.37, 4.71], [2.91, 4.01, 6.48], [5.18, 9.99, 8.34], [5.84, 6.36, 5.39], [9.99, 0.85, 4.01], [7.52, 0.31, 6.05], [7.1, 8.99, 10.5], [3.52, 9.09, 10.07], [9.08, 10.23, 1.68], [10.11, 1.24, 10.45], [1.91, 9.85, 5.0], [8.55, 10.69, 8.57], [10.38, 1.48, 6.68], [2.96, 6.05, 10.0], [3.52, 7.92, 3.48]], "Sn": [[3.65, 2.62, 5.12], [0.07, 9.27, 1.26], [10.33, 5.23, 8.58], [3.27, 0.05, 8.58], [1.55, 3.8, 3.03], [7.0, 4.72, 5.01], [9.45, 10.71, 5.71], [7.02, 8.08, 5.21], [2.12, 7.77, 9.48], [5.38, 1.0, 2.35], [2.73, 3.0, 8.21], [4.89, 5.58, 10.13], [5.33, 9.86, 10.51], [1.38, 8.47, 6.36], [5.62, 2.46, 10.29], [8.5, 10.65, 10.57]], "Zn": [[7.61, 4.71, 1.44], [1.77, 4.69, 0.06], [7.84, 10.02, 3.09], [1.29, 1.32, 0.37], [4.11, 7.07, 5.11], [8.36, 7.48, 10.55], [1.74, 7.22, 3.21], [7.6, 3.36, 8.09], [10.16, 1.49, 8.53], [5.09, 7.82, 2.32], [10.2, 3.11, 5.66], [1.14, 0.44, 3.73], [4.82, 4.58, 2.46], [1.85, 5.62, 6.63], [10.63, 6.29, 1.31], [5.03, 8.21, 7.46], [7.2, 6.41, 7.88], [9.1, 8.69, 8.18], [8.91, 2.31, 3.19], [8.64, 7.35, 3.01], [9.75, 3.22, 0.07], [3.79, 9.77, 4.47], [10.19, 5.84, 4.99], [6.81, 1.76, 5.13], [6.77, 0.22, 7.78]]}}, "density": {"method": "The volume that VASP's r²SCAN+rVV10 gave after the learned potential's quench.", "known_error": "It was 4% from the measured density (root mean square) in 45 oxide glasses and dense films.", "g_per_cm3": 5.93}, "thermal_conductivity": {"method": "Calculated by the harmonic theory of Allen and Feldman, in r²SCAN+rVV10 without spin, by our plane-wave PAW DFT code. That relaxed the cell's atoms again at its volume, to 0.003 eV/Å, and found its force constants by perturbation theory, at 500 eV and Γ. They were interpolated to 4×4×4 wavevectors, with the long-ranged forces of the Born charges. A mode's diffusivity sums its couplings to the others by the heat flux, and we gave that sum's delta function a Gaussian's standard deviation of 0.98 meV, which is four spacings of the lower half of the modes. The modes have Bose–Einstein statistics, and the structure is frozen at every temperature. Anharmonicity, the long free paths of sound waves, any electrons' heat and a film's interfaces are left out.", "known_error": "It usually reads low, and it failed its check on films. For about 55 bulk oxide glasses at room temperature, it gave a median 0.8 of the measured value, and 0.65 to 1.1 for eight in ten. About a quarter of those were measured as diffusivities, which we multiplied by our own heat capacities. For 19 oxide and nitride films the median was 0.8 too, but that range was 0.5 to 1.6, and it predicted the changes between one laboratory's films no better than assuming none. In–Zn and In–Ga–Zn oxides read 0.45 to 0.75, and no oxide of Hf or Zr could be checked. Other temperatures are nearly unchecked, and the cold values can be much lower still, as Si₃N₄'s was at 100 K.", "cautions": ["Some of these results are doubtful; see the notes after them."], "at_300_k_w_per_m_k": 0.748, "along_x_y_and_z_at_300_k_w_per_m_k": [0.698, 0.795, 0.753], "by_temperature_w_per_m_k": {"100 K": 0.44, "150 K": 0.568, "200 K": 0.652, "250 K": 0.709, "300 K": 0.748, "400 K": 0.796, "500 K": 0.822, "600 K": 0.837}, "notes_on_the_results": {"cautions": ["In this cell, the Bragg reflections are near or over our limit for a glass, so there may be some crystalline order."]}}, "dielectric_response": {"method": "Perturbation theory in r²SCAN+rVV10 by our DFT code, on a shifted 2×2×2 mesh, with the ions' part from the harmonic modes at Γ. One soft mode can dominate that part in a cell.", "known_error": "These weren't themselves checked against measurements. In 356 oxide cells both constants were a median 2% above those of a method in VASP, whose static constant erred by about 25% against measured oxides. That one was 1.6 to 1.8 times too high for five of nine films with much La or Zr, and only 0.4 to 0.6 of the four highest measured constants, those of Nb₂O₅, SrTa₂O₆, LaLuO₃ and a bismuth borate.", "electronic_dielectric_constant": 4.19, "static_dielectric_constant": 13.7, "mean_born_charges_e": {"O": -2.04, "Sn": 3.9, "Zn": 2.15}}, "run_times": ["r²SCAN+rVV10 relaxation, perturbation theory with a field and Allen–Feldman sums in our DFT code (98 atoms): 596 s on 16 vCPUs (AMD EPYC)."]}